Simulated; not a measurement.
{"formula": "La4P2TeSe", "space_group": "P2/m", "property": "relaxed structure and formation energy", "method": {"name": "r²SCAN+rVV10", "program": "dft"}, "notes": ["A learned potential took the relaxation's first steps, and DFT finished it. No distortion of lower symmetry was looked for, except any that an order of spins or orbitals brings, so the crystal may be unstable against one.", "The values with spin–orbit coupling rest on a further run, with no atom moved. All the others leave it out.", "The hull is built from a list of measured and predicted phases of these elements, in the same method. Most of those were relaxed by a learned potential and then loosely by DFT, which in a few left the potential's cell as it was.", "The states at the Fermi level are averaged over about 0.1 eV.", "A label such as La1 counts that element's sites, in the structure's order.", "Our list of phases has no other structure of this formula, so none was compared."], "structure": {"cell": {"a": 7.489, "b": 4.319, "c": 7.643, "beta": 109.01}, "sites": [["La", "2m", 0.2655, 0, 0.7767], ["La", "2n", 0.249, 0.5, 0.228], ["P", "1a", 0, 0, 0], ["P", "1e", 0.5, 0.5, 0], ["Te", "1f", 0, 0.5, 0.5], ["Se", "1g", 0.5, 0, 0.5]], "relaxed_in": "r²SCAN+rVV10", "before_relaxation": {"source": "a calculated one from the Alexandria database", "space_group": "P2/m", "cell": {"a": 7.49, "b": 4.325, "c": 7.68, "beta": 109}, "sites": [["La", "2m", 0.2656, 0, 0.778], ["La", "2n", 0.2486, 0.5, 0.2268], ["P", "1a", 0, 0, 0], ["P", "1e", 0.5, 0.5, 0], ["Te", "1f", 0, 0.5, 0.5], ["Se", "1g", 0.5, 0, 0.5]]}}, "values": {"formation_energy_eV_per_atom": -2.007, "energy_above_hull_meV_per_atom": 13, "cohesive_energy_eV_per_atom": 5.66, "band_gap_eV": 0.0, "states_at_fermi_level_per_eV_per_atom": 0.41, "unenhanced_sommerfeld_coefficient_mJ_per_K2_per_mol_of_atoms": 0.98, "density_g_per_cm3": 5.85, "volume_Å3_per_atom": 29.22, "magnetic_order": "none", "formation_energy_with_spin_orbit_eV_per_atom": -2.006, "band_gap_with_spin_orbit_eV": 0.0, "states_at_fermi_level_with_spin_orbit_per_eV_per_atom": 0.41, "dimensions_of_bonding": 3, "is_polar": false, "nearest_neighbours_Å": {"La–P": 2.95, "La–Se": 3.16, "La–Te": 3.21}, "neighbours": {"La1": "3 P (2 at 2.95 and 1 at 3.01 Å), 1 Se at 3.16 Å, 2 Te at 3.22 Å and 3 La (1 at 4.02 and 2 at 4.11 Å) [LaP₃SeTe₂ octahedron, angles 84 to 94°]", "La2": "3 P (1 at 2.95 and 2 at 3.01 Å), 2 Se at 3.16 Å and 1 Te at 3.21 Å [LaP₃Se₂Te octahedron, angles 85 to 93°]", "P1": "6 La at 3.01 Å", "P2": "6 La at 2.95 Å", "Te": "6 La (2 at 3.21 and 4 at 3.22 Å)", "Se": "6 La at 3.16 Å"}, "lowest_mixture_of_other_formulas": [{"formula": "La2PSe", "space_group": "R-3m", "share_of_atoms": 0.5, "formation_energy_eV_per_atom": -2.127, "structure_is_from": "Alexandria"}, {"formula": "La2PTe", "space_group": "R-3m", "share_of_atoms": 0.5, "formation_energy_eV_per_atom": -1.913, "structure_is_from": "Alexandria"}], "energy_above_that_mixture_meV_per_atom": 13}, "notes_on_the_results": {"notes": ["Through its 3 P, 2 Te and 1 Se, La1 shares edges with 12 La, and corners with 6 La (La–P/Se/Te–La 180°). Through its 3 P, 1 Te and 2 Se, La2 shares edges with 12 La, and corners with 6 La (La–P/Se/Te–La 180°).", "The formation energy is relative to double hcp La, black P (measured enthalpies usually start from red P or else from white P, which lies higher), trigonal Te and trigonal Se.", "No lower state came from starting with parallel spins."], "on_the_method": {"known_error": "On compounds with a large volume per atom in our tests, it missed measured formation enthalpies by 0.06 eV per atom and volumes by 1.7% on average. Its competing phases and elements may have used any of our builds. Put on one zero, their energies agreed within 0.13 meV per atom in nine of ten, but about one magnetic run in fifty ended in another state."}}, "run_times": {"relaxation_and_ground_state": ["The learned potential PET-MAD, first guess at the structure, which DFT may not use (8 atoms): 12 s on 4 vCPUs (AMD EPYC).", "r²SCAN+rVV10 single point, 2 runs (8 atoms): 11 s (128 k-points, light settings) and 22 s (48 k-points, spin-polarised) on 4 vCPUs (AMD EPYC).", "r²SCAN+rVV10 single point, 3 runs (8 atoms): from 7 s to 12 s (both of those: 128 k-points, spin-polarised, light settings) on 16 vCPUs (AMD EPYC), summing to 27 s.", "r²SCAN+rVV10 relaxation, 2 runs (8 atoms, 4 steps): 11 s (168 k-points) and 15 s (384 k-points) on 16 vCPUs (AMD EPYC).", "r²SCAN+rVV10 single point with band energies (8 atoms, 200 k-points, bands at 297 k-points): 15 s on 16 vCPUs (AMD EPYC).", "r²SCAN+rVV10 single point with density of states (8 atoms, 80 k-points, 640-point k-mesh for the density of states): 12 s on 16 vCPUs (AMD EPYC).", "r²SCAN+rVV10+SOC single point with density of states (8 atoms, 80 k-points, 640-point k-mesh for the density of states): 43 s on 16 vCPUs (AMD EPYC).", "Together these used 36 vCPU-minutes."]}}